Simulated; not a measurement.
{"formula": "KLi2SnF8", "space_group": "P-1", "property": "magnetic ground state among collinear orders", "method": {"name": "r²SCAN", "program": "dft", "known_error": "On insulators without a U in our tests, it told rightly whether a magnet has a net moment or is an antiferromagnet in 124 of 135, missed measured ordered moments by 0.4 μB on average, and gave an order to 9 of 22 that really have none. Its competing phases and elements may have used any of our builds. Put on one zero, their energies agreed within 0.13 meV per atom in nine of ten, but about one magnetic run in fifty ended in another state."}, "notes": ["The moments are spins alone, and a site's is that within a sphere whose radius is about 0.4 of its atom's shortest bond.", "A label such as F4 counts that element's sites, in the structure's order.", "The values with spin–orbit coupling rest on a further run, with no atom moved and the spins started along c. All the others leave it out.", "Where the moments lie on non-metals, the gap in r²SCAN can be far narrower than a hybrid functional's."], "caution": "Some of these results are doubtful; see the notes after them.", "values": {"magnetic_order": "ferromagnetic", "kind_of_order_is_decided_in_this_method": false, "net_moment_μB_per_formula_unit": 1.0, "magnetisation_T": 0.07, "site_moments_μB": {"F4": 0.48}, "with_spin_orbit": {"sizes_of_spin_moments_μB": {"F": {"from": 0.0, "to": 0.48}}, "net_spin_moment_μB_per_formula_unit": 1.0}, "without_it_on_the_same_k_points": {"sizes_of_spin_moments_μB": {"F": {"from": 0.0, "to": 0.48}}, "net_spin_moment_μB_per_formula_unit": 1.0}}, "structure": {"cell": {"a": 4.688, "b": 4.688, "c": 7.558, "alpha": 92.34, "beta": 92.19, "gamma": 91.71}, "sites": [["K", "1a", 0, 0, 0], ["Li", "2i", 0.4765, 0.5065, 0.304], ["Sn", "1b", 0, 0, 0.5], ["F", "2i", 0.2169, 0.177, 0.3137], ["F", "2i", 0.2227, 0.2022, 0.6963], ["F", "2i", 0.2777, 0.6891, 0.5035], ["F", "2i", 0.33, 0.5513, 0.0625]], "relaxed_in": "r²SCAN", "starting_structure": "a calculated one from the Alexandria database"}, "ground_state": {"method": "r²SCAN", "program": "dft", "energy_above_hull_meV_per_atom": 50}, "notes_on_the_results": {"notes": ["The lowest orders that were compared lie within 1 meV per magnetic atom of each other, so in this method the crystal would order only below about 10 K, if at all, unless other pairs of spins couple more strongly.", "The magnetic order is undecided, since the lowest states are too close to rank with confidence. One of them has opposed spins and no net moment, and the values are for another.", "This is the lowest state found from 17 collinear starts. With the full k-points, and relaxed only where that promised a gain, the best other state, in which the share of F4–F4 pairs that are opposed is none at 3.22 Å, all at 4.60 Å and all at 6.78 Å, lies within 0.1 meV per magnetic atom of it. The gap depends on the order: in r²SCAN and on the same k-points, another state, with opposed spins and no net moment, has a gap that is 0.05 eV wider. The atoms that count as magnetic here are 1/4 of the F."]}}